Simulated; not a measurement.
{"formula": "Sr(OH)2", "space_group": "Pnma", "property": "point defect", "of": {"defect": "F on O's site", "site_is_one_of": [["O", "4c", 0.3737, 0.25, 0.8706], ["O", "4c", 0.3939, 0.25, 0.3473]]}, "method": {"name": "DD-RSH-CAM supercell at one k-point, with the atoms held where r²SCAN left them after a search in PBEsol, and corrected for its size", "program": "VASP 6.6.1, with our DFT code for the band gap and the permittivities, and pydefect 0.10.1 for the correction", "known_error": "Seventeen donors' levels were 0.19 eV from measured ones on average, but the six deeper than 0.1 eV were 0.4 off and the worst 1.7."}, "notes": ["Charges from +1 to −1 were calculated, in a supercell of 80 atoms whose images lie 9.9 Å apart. There, at one mean-value k-point, away from Γ, VASP relaxed twelve defect structures with PBEsol, and then, with r²SCAN, the best at each charge that the defect held. A relaxation stops, often at its first step in the second functional, once it is predicted to gain under 4 meV more in the first or 8 meV in the second, and that gain is counted. One that runs out of steps may have up to 50 meV left. The size correction (after Kumagai and Oba) uses a static permittivity of 8.8 to 9.6 by axis.", "Only the nearest neighbours are listed, so longer bonds may be left out.", "In our tests on nine oxides of Zn, Cd or main-group metals, DD-RSH-CAM's gap was always wider than the measured one, by 0.7 eV on average. So this gap may be too wide, and levels may lie nearer one edge or both than is given.", "The remaining notes are on the crystal's structure and ground state.", "The gap in r²SCAN is typically 20 to 30% too narrow, by our tests."], "caution": "Some of these results are doubtful; see the notes after them.", "structure": {"cell": {"a": 9.833, "b": 3.915, "c": 6.041}, "sites": [["Sr", "4c", 0.1602, 0.25, 0.102], ["O", "4c", 0.3737, 0.25, 0.8706], ["O", "4c", 0.3939, 0.25, 0.3473], ["H", "4c", 0.4093, 0.25, 0.1885], ["H", "4c", 0.4717, 0.25, 0.8718]], "relaxed_in": "r²SCAN", "starting_structure": "a calculated one from the Materials Project"}, "values": {"host_band_gap_eV": 8.56, "stable_charges": [1, -1], "transition_levels": [{"charges": "+1/-1", "above_valence_band_eV": 6.09, "below_conduction_band_eV": 2.47}]}, "ground_state": {"method": "r²SCAN", "program": "our DFT code", "energy_above_hull_meV_per_atom": 0, "magnetic_order": "none"}, "notes_on_the_results": {"notes": ["VASP then ran DD-RSH-CAM on three of the defect's structures and on the perfect cell, with the atoms held. Those are the states that were stable in r²SCAN or might become so, and the hybrid hasn't tested any other charge. The valence-band top is the perfect cell's highest level, moved by r²SCAN's step from its k-point to the true top, and the gap of 8.6 eV is DD-RSH-CAM's by our DFT code. DD-RSH-CAM's share of exact exchange falls from 100% at short range to 38% at long range, which is the inverse of the crystal's electronic permittivity, and is half way between at 0.4 Å.", "As the Fermi level rises through the gap, the defect's charge goes from +1 to −1. (+1/−1) lies 6.09 eV above the valence-band top and 2.47 eV below the conduction-band bottom. It takes more than one electron at once (negative U), and there the charge 0 lies 1.44 eV higher.", "Counting from the valence-band top, the study from r²SCAN's energies, in HSE06's gap of 5.9 eV, has (+1/−1) at 4.10 eV. That puts (+1/−1) 1.82 eV below HSE06's conduction-band bottom.", "At a charge of +1, it has 1 H at 1.63 Å, where O had 1 H at 0.97 Å, and one H atom has moved 0.7 Å away from the defect's site. At a charge of −1, it has 4 Sr at 2.48 to 2.65 Å and 1 H at 2.96 Å, where O had 2 H at 0.97 to 2.97 Å and 4 Sr at 2.55 to 2.73 Å (of which 1 H is now 3.72 Å away), and one H atom has moved 2.8 Å away from the defect's site.", "At a charge of +1, DD-RSH-CAM leaves a force of 1.9 eV/Å, net of any in the perfect cell, on an atom, so that state might gain up to some tenths of an eV by relaxing.", "It didn't settle on every site, so a lower one may have been missed.", "The remaining notes are on the crystal's structure and ground state.", "An estimate puts this formula's other structure higher. It rests on a stored DFT result in ABINIT's r²SCAN, shifted by a fit to the scale of our DFT code's r²SCAN. Only the shift depends on a structure that a learned potential relaxed."]}, "run_times": {"this_property": ["Our DFT code, r²SCAN DFPT permittivity and Born charges with their ground state (20 atoms, 40 k-points, further k-points of its own for the field's response): 13 s on 16 vCPUs (AMD EPYC).", "Our DFT code, RPA@r²SCAN dielectric matrix at one q-point with its ground state (20 atoms, 4 k-points, 970 empty bands, 150 eV screening cutoff): 23 s on 16 vCPUs (Intel Xeon).", "Our DFT code, DD-RSH-CAM single point (20 atoms, 30 k-points): 45 s on 16 vCPUs (Intel Xeon).", "Our DFT code, DD-RSH-CAM's screened stand-in single point with band energies (20 atoms, 30 k-points, bands at 2 k-points): 48 s on 16 vCPUs (Intel Xeon).", "Our DFT code, r²SCAN single point (20 atoms, 40 k-points): 6 s on 4 vCPUs (Intel Xeon).", "Our DFT code, HSE06 single point with band energies (20 atoms, 30 k-points, bands at 2 k-points): 36 s on 16 vCPUs (AMD EPYC).", "Our DFT code, r²SCAN single point with band energies (20 atoms, 96 k-points, bands at 4 k-points): 15 s on 4 vCPUs (Intel Xeon).", "Our DFT code, r²SCAN DFPT Γ-point phonons, permittivity and Born charges with their ground state (20 atoms, 40 k-points, further k-points of its own for the field's response): 32 s on 16 vCPUs (AMD EPYC).", "pydefect, finite-size charge corrections, 14 runs: 2 to 3 s each on 4 vCPUs, summing to 32 s.", "Its runs, timed or not, include those on the perfect crystal, and the semilocal search for the defect's structures."]}}